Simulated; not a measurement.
{"material": "amorphous SiO₂/largely crystalline HfO₂ with an oxide layer of Ag", "family": "dipole layers between amorphous silica and largely crystalline hafnia", "design": {"dopant": "Ag", "codopant": null, "share": 50}, "added_cations_1e14_per_cm2": {"Ag": 7.26}, "method": "Learned potentials made this structure. NEP89 quenched the two films, and PET-MAD relaxed them, and then, with every mass set to 25 u, melted the middle of the stack at 5000 K, held it at 3200 K for 4.5 ps, cooled it to 1400 K in 9 ps and then to 100 K, and relaxed it. r²SCAN at 500 eV (PAW, Γ point, dipole correction) then relaxed it for up to 12 steps, towards 0.12 eV/Å. Atoms tagged 0 stayed where the potentials put them, and those tagged 2 moved as one body. The undoped stacks' and crystalline oxides' values were calculated beforehand in the DFT code, with the same PAW files. A threshold shift is the vacuum step of a blank, which is the same stack with a layer of HfO₂, less this stack's.", "check_against_measurements": "This method missed its check: for six elements, differences between mean shifts were 0.32 V off, where 0.25 was allowed and predicting no change gives 0.44. That supports a large change's direction, and not its size. The other quantities are unchecked. No measured shift was compared for Ag.", "limits": "There is no silicon channel, gate metal or fixed charge, and the layer was put at the interface by hand. The potentials have no explicit long-range electrostatics. PET-MAD's energies favour large dipoles more than r²SCAN's do, so it probably exaggerates differences between layers. The slab's free faces can set its gap. The melt's height is fixed by an assumed volume for each oxide, which the added thickness mostly repeats.", "note": "This is one small glass. Its step scatters from glass to glass by 0.6 to 1.2 V, depending on the layer, so only the mean of many is a prediction. A state's shares are as the DFT code divides it among the atoms, and another division would give other shares.", "zero_of_the_shifts": "The blank only adds HfO₂ to HfO₂, which should shift nothing, yet its vacuum step lies 0.26 ± 0.05 V from that of the stack with no layer, for an unknown cause. So the zero of these shifts is unsure by about that much, and those from the blank were mostly more negative than the measured ones.", "threshold_shift_of_all_cells_V": {"mean": -0.943, "standard_error": 0.082, "cells": 121, "mean_from_the_stack_with_no_layer": -0.669}, "r2SCAN": {"vacuum_step_hafnia_less_silica_eV": -0.918, "slab_gap_eV": 2.249, "highest_filled_state_shares": {"O": 0.33, "Si": 0.02, "Hf": 0.01, "Ag": 0.65}, "lowest_empty_state_shares": {"O": 0.44, "Si": 0.06, "Hf": 0.02, "Ag": 0.48}, "threshold_shift_V": -0.047, "largest_force_left_eV_per_angstrom": 0.285, "dopants": {"Ag": {"effective_coordination_number": 3.09, "oxygen_bond_angstrom": 2.298, "share_of_its_oxygens_on_Si": 0.76, "share_of_its_oxygens_on_Hf": 0.57}}, "Si_O_Si_bridges": 41, "oxygens_on_one_Si": 14, "O_O_bonds": 0}, "HSE06_on_that_structure": {"vacuum_step_hafnia_less_silica_eV": -1.04, "slab_gap_eV": 3.486}, "structure_from_the_learned_potentials": {"cell_angstrom": [10.5, 10.5, 29.0], "elements": "O Si Si Si O O O Si O O O O O O O Si O O Si Si O O Si O O Si O O Si O Si O Si O Si O O O Si O O O O O Si Si O O O Si O O O O Si O O Si O O O O O Si O Si O Si Si Si O O O O Hf O O O Hf Hf O Hf O Hf Hf O O Hf O O O O Hf O O O O Hf Hf O O O Hf O O Hf O O O O Hf O Hf Hf O O Hf Hf Hf O O O O O O O O O Hf O O Hf Hf Hf Hf O O O O Hf O O O O Ag O Ag Ag Ag Ag O Ag O Ag Ag O", "tags": "000101011001010100111011011100010111100000010000100101010111101011000101121212111112222212121112122222221121222112121211212212111121221211222111111111111111", "positions_angstrom": [[7.743, 0.365, 5.808], [9.655, 6.299, 8.427], [7.18, 1.645, 6.684], [1.26, 10.049, 13.352], [1.966, 5.513, 6.01], [2.456, 3.393, 9.922], [10.245, 7.582, 7.642], [2.553, 9.697, 10.581], [2.806, 0.855, 10.644], [6.762, 8.245, 5.614], [7.498, 1.3, 8.262], [2.298, 9.143, 14.31], [8.402, 5.485, 7.777], [6.366, 8.244, 10.503], [0.429, 5.288, 8.349], [1.858, 7.953, 15.321], [3.124, 0.401, 7.035], [3.268, 7.054, 7.773], [8.434, 2.284, 15.402], [6.59, 6.282, 13.199], [8.797, 8.534, 11.54], [9.973, 4.476, 6.057], [9.078, 6.938, 11.464], [7.788, 6.172, 12.082], [5.882, 6.712, 7.601], [0.643, 5.689, 13.388], [1.462, 9.511, 11.766], [7.425, 10.464, 10.35], [1.796, 0.036, 7.905], [5.55, 1.588, 6.484], [4.544, 6.226, 8.359], [6.068, 9.198, 17.871], [3.195, 3.532, 8.451], [9.214, 6.611, 9.904], [6.328, 3.144, 13.249], [0.45, 2.267, 11.284], [7.596, 2.527, 14.045], [1.057, 1.199, 8.799], [6.973, 10.341, 8.81], [4.412, 6.795, 5.475], [4.245, 4.676, 7.977], [9.366, 8.758, 5.623], [4.045, 2.17, 8.56], [5.222, 6.895, 12.445], [7.913, 9.271, 6.203], [8.308, 4.665, 6.379], [7.144, 5.593, 5.576], [2.264, 9.379, 8.95], [6.599, 2.824, 11.688], [2.872, 6.86, 6.195], [5.365, 10.351, 8.452], [10.453, 6.505, 12.165], [7.734, 9.245, 7.852], [4.573, 6.426, 9.961], [6.051, 6.814, 5.99], [7.066, 7.04, 14.521], [7.751, 3.126, 6.353], [7.332, 9.229, 11.423], [8.66, 9.091, 17.813], [1.742, 1.1, 13.536], [10.139, 4.592, 14.038], [1.903, 3.441, 7.439], [1.052, 6.824, 14.47], [0.908, 4.65, 6.916], [3.839, 8.788, 11.0], [4.97, 7.622, 11.012], [0.64, 10.018, 6.934], [0.274, 8.526, 6.442], [4.538, 0.976, 7.602], [1.569, 1.974, 10.207], [1.712, 7.989, 5.805], [10.29, 9.81, 13.908], [8.792, 7.483, 19.775], [2.17, 5.745, 21.704], [10.185, 2.17, 19.416], [10.143, 2.25, 21.498], [6.731, 9.544, 12.837], [2.171, 9.246, 21.707], [4.815, 2.07, 19.346], [4.739, 5.879, 19.391], [0.705, 5.575, 17.722], [9.949, 5.644, 19.321], [0.996, 8.449, 16.68], [3.636, 9.244, 23.104], [6.301, 0.501, 22.002], [7.416, 2.252, 21.705], [4.888, 5.75, 21.52], [6.301, 7.499, 22.003], [0.584, 2.32, 17.718], [4.931, 0.498, 23.477], [3.669, 0.424, 19.208], [7.747, 4.001, 23.521], [9.977, 9.251, 19.417], [5.78, 4.047, 19.793], [8.769, 3.821, 19.334], [7.413, 9.251, 21.708], [4.918, 2.511, 13.799], [3.636, 2.244, 23.104], [8.893, 2.249, 23.085], [10.185, 7.5, 23.452], [7.745, 0.502, 23.52], [10.142, 5.749, 21.497], [3.635, 5.744, 23.102], [4.888, 9.25, 21.521], [0.808, 7.602, 19.609], [1.892, 3.784, 17.536], [2.488, 7.494, 23.521], [3.108, 5.337, 18.446], [2.488, 3.994, 23.52], [4.932, 7.496, 23.478], [1.056, 0.495, 21.985], [8.526, 5.872, 17.833], [2.087, 7.101, 17.932], [1.056, 3.994, 21.983], [0.723, 0.379, 19.88], [2.488, 0.494, 23.525], [7.246, 4.131, 18.064], [8.893, 5.748, 23.085], [1.001, 2.925, 13.99], [3.639, 2.847, 17.957], [10.187, 3.996, 23.453], [8.09, 3.545, 16.379], [10.184, 0.499, 23.453], [4.932, 3.998, 23.479], [6.079, 7.505, 19.901], [4.889, 2.251, 21.522], [7.963, 0.915, 16.167], [6.154, 0.436, 19.874], [4.746, 9.35, 19.436], [3.607, 7.716, 19.158], [2.171, 2.243, 21.707], [7.414, 7.512, 18.313], [1.056, 7.496, 21.983], [8.892, 9.249, 23.085], [7.338, 0.319, 17.946], [7.415, 5.75, 21.706], [0.814, 3.99, 19.852], [6.049, 5.851, 17.886], [7.746, 7.499, 23.519], [6.301, 4.0, 22.003], [10.141, 9.249, 21.498], [1.999, 3.514, 15.597], [1.813, 4.637, 12.952], [6.13, 4.748, 13.526], [5.296, 0.4, 13.509], [8.808, 0.656, 19.242], [4.341, 2.624, 15.851], [8.764, 2.324, 11.317], [8.592, 8.586, 14.312], [10.441, 10.475, 16.159], [6.376, 2.193, 18.015], [8.75, 5.792, 15.387], [3.029, 7.202, 16.16], [4.831, 1.802, 11.022], [3.866, 4.549, 12.181], [9.983, 2.106, 15.023]]}, "structure_after_r2SCAN": {"cell_angstrom": [10.5, 10.5, 29.0], "elements": "O Si Si Si O O O Si O O O O O O O Si O O Si Si O O Si O O Si O O Si O Si O Si O Si O O O Si O O O O O Si Si O O O Si O O O O Si O O Si O O O O O Si O Si O Si Si Si O O O O Hf O O O Hf Hf O Hf O Hf Hf O O Hf O O O O Hf O O O O Hf Hf O O O Hf O O Hf O O O O Hf O Hf Hf O O Hf Hf Hf O O O O O O O O O Hf O O Hf Hf Hf Hf O O O O Hf O O O O Ag O Ag Ag Ag Ag O Ag O Ag Ag O", "tags": "000101011001010100111011011100010111100000010000100101010111101011000101121212111112222212121112122222221121222112121211212212111121221211222111111111111111", "positions_angstrom": [[7.743, 0.365, 5.808], [9.655, 6.299, 8.427], [7.18, 1.645, 6.684], [1.31, 9.815, 13.226], [1.966, 5.513, 6.01], [2.466, 3.356, 9.911], [10.245, 7.582, 7.642], [2.623, 9.622, 10.549], [2.838, 0.781, 10.624], [6.762, 8.245, 5.614], [7.498, 1.3, 8.262], [2.289, 8.889, 14.219], [8.402, 5.485, 7.777], [6.442, 8.151, 10.505], [0.429, 5.288, 8.349], [1.742, 7.706, 15.178], [3.124, 0.401, 7.035], [3.268, 7.054, 7.773], [8.299, 1.734, 14.673], [6.662, 6.195, 13.313], [8.849, 8.616, 11.472], [9.973, 4.476, 6.057], [9.124, 7.02, 11.429], [7.91, 6.319, 12.254], [5.882, 6.712, 7.601], [0.646, 5.565, 13.089], [1.496, 9.308, 11.651], [7.356, 10.459, 10.361], [1.796, 0.036, 7.905], [5.55, 1.588, 6.484], [4.544, 6.226, 8.359], [5.956, 8.524, 17.091], [3.195, 3.532, 8.451], [9.123, 6.613, 9.877], [6.305, 3.117, 12.782], [0.54, 2.216, 11.272], [7.29, 2.015, 13.445], [1.057, 1.199, 8.799], [6.973, 10.341, 8.81], [4.412, 6.795, 5.475], [4.245, 4.676, 7.977], [9.366, 8.758, 5.623], [4.045, 2.17, 8.56], [5.313, 6.799, 12.476], [7.913, 9.271, 6.203], [8.308, 4.665, 6.379], [7.144, 5.593, 5.576], [2.264, 9.379, 8.95], [6.669, 3.154, 11.216], [2.872, 6.86, 6.195], [5.365, 10.351, 8.452], [10.568, 6.58, 11.962], [7.734, 9.245, 7.852], [4.601, 6.396, 9.963], [6.051, 6.814, 5.99], [6.999, 6.796, 14.776], [7.751, 3.126, 6.353], [7.336, 9.206, 11.422], [8.549, 8.428, 16.932], [1.823, 0.848, 13.356], [10.069, 4.401, 13.444], [1.903, 3.441, 7.439], [0.927, 6.562, 14.353], [0.908, 4.65, 6.916], [3.932, 8.743, 10.989], [5.05, 7.549, 11.035], [0.64, 10.018, 6.934], [0.274, 8.526, 6.442], [4.538, 0.976, 7.602], [1.662, 1.915, 10.176], [1.712, 7.989, 5.805], [10.357, 9.499, 13.783], [8.804, 6.852, 18.818], [2.134, 5.009, 20.978], [10.072, 1.427, 18.727], [10.107, 1.514, 20.772], [6.672, 9.451, 12.823], [2.134, 8.51, 20.981], [4.746, 1.324, 18.627], [4.766, 5.168, 18.706], [0.628, 4.959, 17.13], [9.818, 4.96, 18.653], [0.871, 8.04, 16.626], [3.6, 8.508, 22.379], [6.264, -0.235, 21.277], [7.38, 1.516, 20.98], [4.852, 5.014, 20.795], [6.264, 6.763, 21.277], [0.474, 1.658, 17.017], [4.895, -0.238, 22.752], [3.626, -0.326, 18.469], [7.71, 3.265, 22.796], [10.035, 8.522, 18.443], [5.74, 3.311, 19.1], [8.689, 3.088, 18.683], [7.377, 8.515, 20.982], [4.778, 2.589, 13.088], [3.6, 1.508, 22.379], [8.857, 1.513, 22.36], [10.149, 6.764, 22.726], [7.709, -0.234, 22.794], [10.105, 5.013, 20.772], [3.599, 5.008, 22.377], [4.852, 8.514, 20.796], [0.774, 6.826, 19.096], [1.798, 3.15, 17.03], [2.452, 6.758, 22.795], [3.075, 4.64, 17.854], [2.452, 3.258, 22.795], [4.895, 6.76, 22.752], [1.02, -0.241, 21.26], [8.403, 5.093, 17.187], [2.062, 6.389, 17.563], [1.02, 3.258, 21.257], [0.661, -0.321, 19.144], [2.452, -0.242, 22.8], [7.151, 3.399, 17.4], [8.857, 5.012, 22.359], [0.908, 2.698, 13.397], [3.532, 2.147, 17.307], [10.15, 3.26, 22.728], [8.024, 2.918, 15.732], [10.147, -0.237, 22.727], [4.895, 3.262, 22.753], [6.127, 6.773, 19.101], [4.853, 1.515, 20.796], [7.954, 0.326, 15.42], [6.118, -0.297, 19.139], [4.732, 8.626, 18.708], [3.592, 6.954, 18.742], [2.135, 1.507, 20.981], [7.309, 6.823, 17.341], [1.019, 6.76, 21.257], [8.856, 8.513, 22.36], [7.264, -0.382, 17.156], [7.379, 5.014, 20.98], [0.782, 3.238, 19.12], [5.933, 5.077, 17.109], [7.71, 6.763, 22.794], [6.264, 3.264, 21.278], [10.105, 8.513, 20.772], [1.854, 3.207, 15.087], [1.828, 4.572, 12.624], [6.363, 4.601, 13.472], [5.054, 0.291, 13.234], [8.755, -0.088, 18.432], [4.133, 2.259, 15.134], [8.818, 2.602, 11.05], [8.546, 8.442, 14.333], [10.665, 10.477, 15.76], [6.27, 1.468, 17.273], [8.918, 5.324, 15.008], [2.986, 6.961, 15.89], [5.052, 1.681, 10.721], [3.922, 4.751, 12.3], [9.795, 1.806, 14.111]]}, "run_times": ["melt and quench of 2 cells with the learned potential PET-MAD, 64 runs (156 atoms): 2,082 to 5,046 s each on 4 vCPUs (AMD EPYC, Intel Xeon).", "r²SCAN relaxation, 124 runs (156 atoms): 103 to 966 s each on 16 vCPUs (AMD EPYC, Intel Xeon).", "HSE06 single point, 4 runs (156 atoms): 426 to 676 s each on 16 vCPUs (AMD EPYC, Intel Xeon)."]}